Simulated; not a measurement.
{"formula": "Sr2Pt4AuGe3", "space_group": "P-4m2", "property": "Mössbauer parameters", "of": {"nucleus": "197Au"}, "method": {"name": "r²SCAN", "program": "dft", "known_error": "Those of linear gold(I) were 11 to 38% too small, and those of square-planar gold(III) up to 1.9 mm/s off, most of all where the measured one is near zero."}, "notes": ["Spin–orbit coupling is left out, which can move the gradients at and beside Pt and Au. In our tests it moved some heavy elements' by next to nothing, and Bi's in Bi₂Se₃ by over half.", "The line was fitted to shifts from −1.47 to +2.45 mm/s, so one outside that range may be further off."], "structure": {"cell": {"a": 4.453, "c": 10.181}, "sites": [["Sr", "2g", 0, 0.5, 0.2544], ["Pt", "1a", 0, 0, 0], ["Pt", "1b", 0.5, 0.5, 0], ["Pt", "2g", 0, 0.5, 0.6437], ["Au", "1c", 0.5, 0.5, 0.5], ["Ge", "1d", 0, 0, 0.5], ["Ge", "2g", 0, 0.5, 0.8814]], "relaxed_in": "r²SCAN", "starting_structure": "a calculated one from the Alexandria database"}, "values": {"sites": {"Au": {"isomer_shift_mm_per_s": null, "quadrupole_splitting_mm_per_s": 0.55, "Vzz_1e21_V_per_m2": 5.21, "asymmetry": 0, "Vzz_axis": "along c"}}}, "ground_state": {"method": "r²SCAN", "program": "dft", "energy_above_hull_meV_per_atom": 48, "magnetic_order": "none"}, "notes_on_the_results": {"notes": ["The parameters are for atoms at rest. Velocities are for the γ ray of 77.3 keV. The splitting has the sign of eQVzz, for the ground level's tabulated quadrupole moment Q of +547 mb (Stone, IAEA, INDC(NDS)-0833, 2021).", "At Au the isomer shift comes out as +2.55 mm/s.", "By Löwdin's projections in the DFT code, Au's d orbitals hold 9.67 electrons, and dxy + dx²−y² − (dxz + dyz)/2 − dz² is −0.02, with z along the axis of Vzz. These counts move charge from anions to cations, so they compare only between sites with like neighbours, and to about 0.03 electron. A positive imbalance makes Vzz more positive, but uneven p orbitals, which aren't counted, often outweigh it.", "The isomer shift is against a source in Pt, from the density at the nucleus by a straight line that is fitted to the measured shifts of 12 sites. It misses those by nearly a fifth of their range, so the shift isn't given as a value."]}, "run_times": {"this_property": ["r²SCAN single point with electric field gradients (10 atoms, 1,960 k-points): 3.1 min on 4 vCPUs (Intel Xeon).", "r²SCAN single point with electric field gradients on a coarser k-mesh as a check (10 atoms, 968 k-points): 48 s on 4 vCPUs (Intel Xeon).", "r²SCAN single point (10 atoms, 432 k-points): 46 s on 4 vCPUs (AMD EPYC).", "Together these used 19 vCPU-minutes."]}}